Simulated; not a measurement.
{"formula": "Sr2Pt3Ge", "space_group": "R-3m", "property": "Bader charges", "method": {"name": "r²SCAN, with Bader's analysis of the density", "program": "our DFT code", "known_error": "In our tests on over 100 crystals, our DFT code's and VASP's mean charges of an element differed by 0.01 e in the median, and by about 0.3 e at most, in perchlorates, where our DFT code's match a calculation with all the electrons."}, "notes": ["A Bader charge is not an oxidation state: in a salt it's usually smaller, and in an alloy it also counts how the atoms share the space.", "Our own script averages the atoms' charges, and gives any maximum of the density on a bond between two like atoms of a non-metal or metalloid to those atoms.", "Electrons between the atoms, as in an electride, count as an atom's unless the density has a maximum there.", "The values leave out spin–orbit coupling."], "values": {"mean_charges_e": {"Sr": 1.35, "Pt": -0.91, "Ge": 0.03}, "mean_basin_volumes_Å3": {"Sr": 16.7, "Pt": 23.0, "Ge": 17.6}}, "structure": {"cell": {"a": 5.7, "c": 12.783}, "sites": [["Sr", "6c", 0, 0, 0.376], ["Pt", "9d", 0.5, 0, 0.5], ["Ge", "3a", 0, 0, 0]], "relaxed_in": "r²SCAN", "starting_structure": "a calculated one from the Alexandria database"}, "ground_state": {"method": "r²SCAN", "program": "our DFT code", "energy_above_hull_meV_per_atom": 97, "magnetic_order": "none"}, "run_times": {"this_property": ["Our DFT code, r²SCAN single point with Bader charges (6 atoms, 9×9×9 k-mesh): 17 s on 4 vCPUs (AMD EPYC)."]}}